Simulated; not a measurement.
{"formula": "Tl3Pr2TbS6", "space_group": "C2/m", "property": "refractive index and optical absorption", "method": {"name": "r²SCAN+rVV10 by independent particles, moved to HSE06's gap, without excitons, local fields, phonons or spin–orbit coupling", "program": "our DFT code", "known_error": "We have no test with 4f electrons held in the core, and in our tests on 54 other crystals with direct gaps over 1.2 eV, it missed the refractive index measured below the gap by 3% on average."}, "notes": ["If p, d or f levels of Tl form a band edge, spin–orbit coupling mixes them, which can brighten a weak or forbidden transition, though not one that parity forbids, and can shrink the spread between polarisations. The 4f electrons of Pr and Tb are held in the core, so every transition from or to them is missing, and the real crystal can absorb light below these onsets.", "The onsets share the error of HSE06's gap. In our tests on six semiconductors with 4f electrons in the core, HSE06's gap was narrower than the measured one, mostly an edge of absorption, by 0.35 eV on average and by up to 0.6.", "Coordinates of k are in the reciprocal axes of the conventional cell.", "The remaining notes are on the crystal's structure and ground state.", "Pr and Tb are calculated as trivalent, with their 4f electrons held in the core, so those moments and levels are left out. Their PAW files are pslibrary's, regenerated with an added f projector that was set by agreement with VASP.", "The gap in r²SCAN+rVV10 is typically 20 to 30% too narrow, by our tests.", "The ground state's values with spin–orbit coupling are our DFT code's without it, plus the changes that VASP finds in r²SCAN, since our DFT code can't add it with our PAW files that hold 4f electrons in the core."], "caution": "Some of these results are doubtful; see the notes after them.", "values": {"refractive_index_at_long_wavelengths": 2.59, "electronic_permittivity": 6.69, "refractive_index_at_589_nm": 2.78, "refractive_index_at_589_nm_by_polarisation": {"along b": 2.76, "along a": 2.76, "perpendicular to the ab plane": 2.81}, "birefringence_at_long_wavelengths": 0.034, "birefringence_at_589_nm": 0.044, "abbe_number": null, "onset_of_direct_absorption_at_1_per_μm_eV": 2.97, "onset_above_band_gap_eV": 0.8, "onset_of_direct_absorption_at_10_per_μm_eV": 3.77, "direct_absorption_at_589_nm_per_μm": 0, "efficiency_of_an_ideal_solar_cell_0.5_μm_thick_by_direct_absorption_percent": 3.5}, "structure": {"cell": {"a": 7.146, "b": 12.374, "c": 7.802, "beta": 107.76}, "sites": [["Tl", "2a", 0, 0, 0], ["Tl", "4g", 0, 0.3323, 0], ["Pr", "4h", 0, 0.1667, 0.5], ["Tb", "2d", 0, 0.5, 0.5], ["S", "4i", 0.2463, 0, 0.708], ["S", "8j", 0.2302, 0.3385, 0.7055]], "relaxed_in": "r²SCAN+rVV10", "starting_structure": "a calculated one from the Alexandria database"}, "ground_state": {"method": "r²SCAN+rVV10", "program": "our DFT code", "energy_above_hull_meV_per_atom": 4, "magnetic_order_without_4f_moments": "none"}, "notes_on_the_results": {"notes": ["Every transition is moved up by 0.40 eV, which makes the least direct gap 2.68 eV, as in HSE06. The band gap in HSE06 is 2.17 eV, and without phonons nothing is absorbed between the two.", "The transition across r²SCAN+rVV10's least direct gap, at a point near k = (0, 0.05, 0.5), is weak: its Kane energy 2|p|²/m is 0.05 eV, as a mean over polarisations. The first transition at that point whose mean Kane energy is 1 eV or more lies 1.18 eV higher.", "Some polarisation reaches 1 per μm at 2.93 eV, and at 3.12 eV all of them do, a spread of 0.19 eV. The first polarisation lies nearly perpendicular to the ab plane and the last along b, 90° apart.", "Up to 10 eV, the mean ε₂, smoothed by 0.1 eV, has peaks of 14 at 5.0 eV and 3.3 at 8.2 eV.", "The mean index rises by 0.1695 from 656 to 486 nm, for an Abbe number of 10.5, which doesn't count, since the crystal absorbs at or near those wavelengths.", "Sunlight (AM1.5G) offers 11.2 mA/cm² above the band gap of 2.17 eV, of which a film 500 nm thick on a mirror, with no reflection at its front, absorbs 2.1 by direct transitions. With only the radiative loss of a perfect absorber with that gap, a film's efficiency would be 3.5%. With so indirect a gap a real film also absorbs with a phonon's help, as silicon does, and could be far more efficient.", "Spin–orbit coupling, which is left out, narrows the least direct gap by an estimated 0.16 eV, and may move the onsets by as much."]}, "run_times": {"this_property": ["Our DFT code, HSE06 single point with band energies (12 atoms, 30 k-points, bands at 8 k-points): 2.3 min on 16 vCPUs (AMD EPYC).", "Our DFT code, r²SCAN+rVV10 single point with independent-particle optics (12 atoms, 60 k-points, 30-point k-mesh for the optics, 128 bands, k·p interpolation between the k-points): 3.4 min on 4 vCPUs (Intel Xeon).", "Our DFT code, r²SCAN+rVV10 single point with independent-particle optics (12 atoms, 60 k-points, 1 k-point for the optics, 38 empty bands): 57 s on 4 vCPUs (Intel Xeon).", "Together these used 55 vCPU-minutes."]}}